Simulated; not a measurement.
{"subject": "Diffusion of one Rh adatom at a B step (with a triangular microfacet), with Si in every second site of its edge, of Rh(111)", "series": ["Rh adatoms at a B step (with a triangular microfacet) of Rh(111), with a solute in its edge, in which the solute changes"], "substrate": "The cell has Rh₉₄Si₂ and one adatom, in 10.69 × 12.54 Å at 90°, and is 24.7 Å high. It was cut from the fcc crystal (a = 3.780 Å in PBEsol), with close-packed rows along x, and its lowest 48 atoms are held. The slab is the vicinal (3 3 2) face, whose straight steps have no kinks and lie only five or six rows apart. The added element's arrangement is a chosen model, and wasn't compared with others, such as mixed, clustered or misfitted ones. The clean slab was relaxed in each semilocal method, also from one random shake, which found nothing lower by over 0.02 eV. No other reconstruction was tried, whatever the real face does.", "method": {"PBEsol": "Plane-wave PAW in the DFT code, with a cutoff of 420 eV (the middle of a smooth one), 3 × 3 k-points centred on Γ, Gaussian smearing of 0.15 eV extrapolated to zero, and a dipole correction. Spin is collinear, with a free moment. Each site and saddle is converged to 0.03 eV/Å on DFT's own forces, and each saddle's DFT curvature along its path is negative or nearly zero, unless a doubt says otherwise. Forces had an SCF tolerance of 1e-6 eV an atom, which is looser than the default. Each energy had the default, and the program's search for lower electronic states. In a magnetic slab that search keeps the order of the slab's moments.", "r²SCAN+rVV10": "Converged in the same way at its own lattice constant (+0.2%), with a cutoff of 450 eV. Its points began at PBEsol's, and it had no search of its own for other sites or paths.", "RPBE": "Converged in the same way at its own lattice constant (+1.9%), with a cutoff of 420 eV. Its points began at PBEsol's, and it had no search of its own for other sites or paths.", "search": "The learned potential PET-MAD-S v1.6.0, corrected to this case's 39 PBEsol points, proposed the structures. From 26 unlike places it found 8 sites and traced 7 paths between sites, and 3 exchanges with one surface atom, of which DFT followed the lowest if it came within about 0.6 eV of the hops. Every energy here is DFT's, but which sites a saddle joins, and the stability of each point in other directions, rest on that corrected potential.", "left_out": "The energies have no zero-point or thermal part, and no spin–orbit coupling. The cell is neutral, and the surface has no defects but those named."}, "known_errors": ["Against 5 measured barriers along steps, r²SCAN+rVV10's median error is 35% (0.27 eV), and against 10 measured Ehrlich–Schwoebel barriers it is 0.15 eV (120% of their mean size), with 0.68 eV the worst. PBEsol's are 39% and 136%, and RPBE's 30% and 98%. Always guessing the median measured value would err by 18% and 0.05 eV (44%), so both miss our marks. It was noticed afterwards that one measured descent probably counts from a trap at the step's brink. Counted so, r²SCAN+rVV10's median error falls to 0.10 eV (85%), which still misses. Real steps have kinks, at which descent can be easier. On flat faces, mostly of metals, r²SCAN+rVV10's barriers have a median error of 26% against 87 measurements, which misses our mark of 20%.", "Against 26 measured adsorption energies of metal atoms, nearly all on metals, r²SCAN+rVV10's median error is 26% (0.53 eV; always guessing the measured median gives 15%), and it binds too strongly in 21. That misses our mark of 10%.", "A harder search from other starts, begun on another potential, was made for 7 random cases of this sort (1 slower one had not ended, and may do worse). It changed none of 27 barriers by over 0.03 eV, and 1 more had a value in only one of the searches. Rearranged structures are only met by chance, and it met one over 0.1 eV below the usual search's lowest in none of those cases.", "In 4 random cases at steps, one more layer with a finer k-mesh and more vacuum changed barriers by a mean of 0.02 eV (4% of their mean size) and at most 0.05 eV, and adsorption energies by a mean of 0.01 eV (1% or less of their mean size) and at most 0.01 eV. It changed one case's Ehrlich–Schwoebel barriers by more, from +0.09 to -0.06 eV by a hop, and from -0.07 to -0.16 by exchange. Wider terraces weren't tried. "], "meanings": "An adsorption energy is from the clean slab and the free atom, and is negative where the atom binds. The terrace's hop runs along the step, between the first and second rows behind the edge's own. A barrier for descending counts from the lowest site at the brink, or from the terrace's if the brink has none. An Ehrlich–Schwoebel barrier is the descent's saddle less that of the terrace's hop. In an exchange the adatom takes the place of an atom of the edge, and pushes it out to the step's foot. Exchange on the terrace and along the foot isn't covered, though on some (100) faces it is the terrace's easier move.", "doubts": ["Some of these results are doubtful; see the notes after them."], "energies_eV": {"barrier for hopping on the terrace": {"PBEsol": 0.188, "r²SCAN+rVV10": 0.188, "RPBE": 0.162}, "barrier for hopping along the step's foot": {"PBEsol": 1.041, "r²SCAN+rVV10": 1.022, "RPBE": 1.002}, "barrier for descending by a hop": {"PBEsol": 0.383, "r²SCAN+rVV10": 0.323, "RPBE": 0.27}, "Ehrlich–Schwoebel barrier, by a hop": {"PBEsol": -0.39, "r²SCAN+rVV10": -0.372, "RPBE": -0.498}, "barrier for descending by exchange": {"PBEsol": 0.231, "r²SCAN+rVV10": 0.241, "RPBE": 0.345}, "Ehrlich–Schwoebel barrier, by exchange": {"PBEsol": -0.543, "r²SCAN+rVV10": -0.454, "RPBE": -0.423}, "energy at the step's foot, from the terrace": {"PBEsol": -1.24, "r²SCAN+rVV10": -1.144, "RPBE": -1.04}, "adsorption energy at the step's foot": {"PBEsol": -6.184, "r²SCAN+rVV10": -5.347, "RPBE": -4.717}}, "agreement_between_methods": ["The barrier for hopping along the step's foot spans 0.039 eV among these 3 methods, or 4% of their mean size.", "The adsorption energy at the step's foot spans 1.467 eV among these 3 methods, or 27% of their mean size.", "Of descent by a hop and descent by exchange, descent by a hop is lower in RPBE, while descent by exchange is lower in PBEsol and r²SCAN+rVV10.", "They agree on the sign of each energy that more than one of them gives."], "rates_per_second": {"about": "At 25, 100, 250 and 400 °C, for crossing one copy of that saddle from the site that its barrier counts from, by transition-state theory with no tunnelling or recrossing. Every method takes PBEsol's prefactors, which treat the adatom alone, on a held slab, as a quantum harmonic oscillator. The prefactors haven't been checked against measurements, and an error of 0.1 eV in a barrier changes a rate 49-fold at 25 °C and 5.6-fold at 400 °C.", "hopping on the terrace": {"prefactor": "2.2e12, 2.2e12, 2.2e12, 2.2e12 (from vibrations of 2.9, 2.9 and 5.7 THz at the site, and 3.7 and 5.8 THz across the saddle)", "note": "The barrier is under 3 kT from 400 °C in RPBE. The motion is then no longer by separate hops, and the rate is only a scale.", "PBEsol": "1.5e9, 6.4e9, 3.4e10, 8.7e10", "r²SCAN+rVV10": "1.5e9, 6.4e9, 3.4e10, 8.7e10", "RPBE": "4.1e9, 1.4e10, 6.1e10, 1.4e11", "fastest_over_slowest": "2.8, 2.2, 1.8, 1.6"}, "hopping along the step's foot": {"prefactor": "2.5e12, 2.5e12, 2.5e12, 2.5e12 (from vibrations of 2.6, 4.1 and 5.6 THz at the site, and 4.7 and 5.2 THz across the saddle)", "PBEsol": "6.4e-6, 2.2e-2, 2.3e2, 4.0e4", "r²SCAN+rVV10": "1.3e-5, 4.0e-2, 3.6e2, 5.6e4", "RPBE": "2.9e-5, 7.4e-2, 5.6e2, 7.9e4", "fastest_over_slowest": "4.6, 3.4, 2.4, 2"}, "descending by a hop": {"prefactor": "1.8e12, 1.8e12, 1.8e12, 1.8e12 (from vibrations of 2.1, 4.1 and 6.2 THz at the site, and 5.1 and 5.7 THz across the saddle)", "PBEsol": "6.2e5, 1.2e7, 3.8e8, 2.5e9", "r²SCAN+rVV10": "6.4e6, 8.0e7, 1.4e9, 7.1e9", "RPBE": "5.0e7, 4.2e8, 4.6e9, 1.8e10", "fastest_over_slowest": "81, 34, 12, 7"}, "descending by exchange": {"prefactor": "2.2e12, 2.2e12, 2.2e12, 2.2e12 (assumed to be that for hopping on the terrace, so these rates may be tenfold off or more)", "PBEsol": "2.8e8, 1.7e9, 1.3e10, 4.2e10", "r²SCAN+rVV10": "1.9e8, 1.2e9, 1.1e10, 3.5e10", "RPBE": "3.3e6, 4.9e7, 1.1e9, 5.8e9", "fastest_over_slowest": "85, 35, 13, 7.1"}}, "sites_and_saddles_in_PBEsol": {"terrace site": {"nearest_neighbours_A": "2 Rh at 2.43, 1 Rh at 2.46", "distance_beyond_the_edge's_row_A": -3.77, "height_over_the_edge's_row_A": 1.84, "most_displaced_atom_of_the_slab": "Rh, by 0.19 Å", "adatom's_Bader_charge_e": 0.0, "adatom's_Hirshfeld_moment_muB": 0.0, "change_in_the_work_function_eV": -0.3, "atoms_around_the_adatom_A": "Rh 0.00 0.00 0.00; Rh 1.41 -0.53 -1.91; Rh -1.42 -0.50 -1.91; Rh -0.02 1.97 -1.47; Rh 2.65 1.77 -1.54; Rh -2.71 1.77 -1.53; Rh -0.01 -2.75 -2.32; Rh -0.01 0.66 -3.89"}, "saddle on the terrace": {"energy_over_the_terrace_site_eV": 0.188, "nearest_neighbours_A": "1 Rh at 2.38, 1 Rh at 2.39, 1 Rh at 2.84", "distance_beyond_the_edge's_row_A": -3.37, "height_over_the_edge's_row_A": 1.88, "most_displaced_atom_of_the_slab": "Rh, by 0.23 Å", "adatom's_Bader_charge_e": 0.0, "adatom's_Hirshfeld_moment_muB": 0.0, "change_in_the_work_function_eV": -0.3, "adatom's_rough_share_of_the_motion_along_the_path": 0.94, "atoms_around_the_adatom_A": "Rh 0.00 0.00 0.00; Rh -0.70 -0.93 -2.07; Rh 0.75 1.63 -1.58; Rh -1.93 1.36 -1.58; Rh 2.01 -0.84 -1.98; Si -0.74 3.58 -1.48; Rh -3.33 -0.87 -2.04; Rh 3.39 1.40 -1.65; Rh 0.72 -3.13 -2.44; Rh 0.71 0.28 -4.01"}, "site at the brink": {"energy_over_the_terrace_site_eV": -0.585, "nearest_neighbours_A": "1 Si at 2.19, 1 Rh at 2.47, 1 Rh at 2.52", "distance_beyond_the_edge's_row_A": -0.48, "height_over_the_edge's_row_A": 1.57, "most_displaced_atom_of_the_slab": "Si, by 0.37 Å", "adatom's_Bader_charge_e": -0.5, "adatom's_Hirshfeld_moment_muB": 0.0, "change_in_the_work_function_eV": -0.26, "atoms_around_the_adatom_A": "Rh 0.00 0.00 0.00; Si 1.12 0.83 -1.69; Rh -0.61 -1.55 -1.83; Rh -1.98 0.69 -1.41; Rh 2.12 -1.47 -1.78; Rh -0.53 1.96 -3.28; Rh 0.79 -0.33 -3.79; Rh 3.61 0.77 -1.46; Rh -3.25 -1.53 -1.84"}, "saddle of the descent by a hop": {"energy_over_the_terrace_site_eV": -0.202, "nearest_neighbours_A": "1 Si at 2.17, 1 Rh at 2.36", "distance_beyond_the_edge's_row_A": 0.65, "height_over_the_edge's_row_A": 1.16, "most_displaced_atom_of_the_slab": "Si, by 0.38 Å", "adatom's_Bader_charge_e": -0.49, "adatom's_Hirshfeld_moment_muB": 0.0, "change_in_the_work_function_eV": -0.24, "adatom's_rough_share_of_the_motion_along_the_path": 0.93, "atoms_around_the_adatom_A": "Rh 0.00 0.00 0.00; Si 1.49 -0.56 -1.47; Rh -1.94 -0.47 -1.27; Rh -0.23 -2.58 -1.57; Rh -0.22 0.78 -3.01; Rh 2.49 -2.73 -1.62; Rh 1.10 -1.52 -3.61; Rh 2.47 0.82 -3.16; Rh 3.90 -0.44 -1.25"}, "saddle of the descent by exchange": {"energy_over_the_terrace_site_eV": -0.355, "nearest_neighbours_A": "1 Si at 2.18, 2 Rh at 2.50", "distance_beyond_the_edge's_row_A": -0.62, "height_over_the_edge's_row_A": 1.25, "most_displaced_atom_of_the_slab": "Si, by 1.05 Å, with its neighbours 1 Rh at 2.18, 2 Rh at 2.29 Å", "adatom's_Bader_charge_e": -0.52, "adatom's_Hirshfeld_moment_muB": 0.0, "change_in_the_work_function_eV": -0.13, "adatom's_rough_share_of_the_motion_along_the_path": 0.29, "atoms_around_the_adatom_A": "Rh 0.00 0.00 0.00; Si 0.00 1.76 -1.28; Rh -1.39 -1.45 -1.49; Rh 1.39 -1.45 -1.49; Rh -2.64 0.81 -1.11; Rh 2.64 0.81 -1.11; Rh 0.00 -0.26 -3.44; Rh 1.40 2.04 -3.08; Rh -1.40 2.04 -3.08; Rh 0.00 -3.68 -1.90"}, "site at the step's foot": {"energy_over_the_terrace_site_eV": -1.24, "nearest_neighbours_A": "1 Si at 2.25, 1 Rh at 2.48, 1 Rh at 2.61, 1 Rh at 2.64", "distance_beyond_the_edge's_row_A": 1.79, "height_over_the_edge's_row_A": 0.01, "most_displaced_atom_of_the_slab": "Si, by 0.30 Å", "adatom's_Bader_charge_e": -0.39, "adatom's_Hirshfeld_moment_muB": 0.0, "change_in_the_work_function_eV": -0.06, "atoms_around_the_adatom_A": "Rh 0.00 0.00 0.00; Si 1.01 -1.98 -0.39; Rh -0.63 -0.55 -2.33; Rh -1.97 -1.68 -0.33; Rh 0.74 1.73 -1.85; Rh 2.08 -0.53 -2.16; Rh -1.92 1.73 -1.85; Rh 0.76 -2.83 -2.67; Rh 3.54 -1.79 -0.31; Rh -3.30 -0.52 -2.22; Rh -0.58 -3.95 -0.68"}, "saddle along the step's foot": {"energy_over_the_terrace_site_eV": -0.199, "nearest_neighbours_A": "1 Rh at 2.36, 1 Rh at 2.40, 2 Rh at 2.74", "distance_beyond_the_edge's_row_A": 2.3, "height_over_the_edge's_row_A": -0.06, "most_displaced_atom_of_the_slab": "Rh, by 0.11 Å", "adatom's_Bader_charge_e": 0.04, "adatom's_Hirshfeld_moment_muB": 0.0, "change_in_the_work_function_eV": -0.12, "adatom's_rough_share_of_the_motion_along_the_path": 0.97, "atoms_around_the_adatom_A": "Rh 0.00 0.00 0.00; Rh 0.00 1.32 -1.96; Rh 0.00 -2.38 -0.30; Rh -1.35 -1.05 -2.14; Rh 1.35 -1.05 -2.15; Rh 2.67 1.24 -1.89; Rh -2.67 1.24 -1.89; Si 2.70 -2.40 -0.52; Si -2.71 -2.40 -0.52; Rh 1.35 3.51 -1.51; Rh -1.35 3.51 -1.51"}}, "clean_surface": {"work_function_eV": {"PBEsol": 5.1, "r²SCAN+rVV10": 5.04, "RPBE": 4.81}, "largest_Hirshfeld_moment_of_an_atom_muB": {"PBEsol": 0.0, "r²SCAN+rVV10": 0.76, "RPBE": 0.0}}, "free_atom": {"moment_muB": {"PBEsol": 3.0, "r²SCAN+rVV10": 3.0, "RPBE": 3.0}}, "notes_on_the_results": {"doubts": ["The clean slab is magnetic in r²SCAN+rVV10 (up to 0.76 μB on an atom), but not in PBEsol and RPBE. That magnetism may be an error of the functional, which its values then carry."]}, "run_times": ["r²SCAN+rVV10 relaxation of a bulk metal in the DFT code (1 atoms): 9 s on 8 vCPUs (AMD EPYC).", "r²SCAN+rVV10 relaxation of a clean slab (96 atoms): 3,400 s on 16 vCPUs (AMD EPYC).", "PBEsol relaxation of a bulk metal in the DFT code (1 atoms): 8 s on 8 vCPUs (AMD EPYC).", "PBEsol relaxation of a clean slab, 2 runs (96 atoms): 349 to 508 s each on 16 vCPUs (AMD EPYC, Intel Xeon).", "search for sites and paths on the learned potential PET-MAD-S v1.6.0 (97 atoms): 1,029 s on 8 vCPUs (AMD EPYC).", "PBEsol single points that steer the search in the DFT code, 10 runs (97 atoms): 171 to 543 s each on 16 vCPUs (AMD EPYC, Intel Xeon).", "search for sites and paths on the learned potential PET-MAD-S v1.6.0, corrected to the DFT points so far, 3 runs (97 atoms): 406 to 1,683 s each on 8 vCPUs (AMD EPYC, Intel Xeon).", "PBEsol points that settle a minimum, and its search for lower states, in the DFT code, 3 runs (97 atoms): 524 to 1,373 s each on 16 vCPUs (AMD EPYC, Intel Xeon).", "PBEsol points that settle a saddle, and its search for lower states, in the DFT code, 5 runs (97 atoms): 750 to 1,831 s each on 16 vCPUs (AMD EPYC, Intel Xeon).", "PBEsol single point of a clean slab, with the search for lower states, in the DFT code (96 atoms): 488 s on 16 vCPUs (AMD EPYC).", "PBEsol states of a free atom in the DFT code (1 atoms): 15 s on 8 vCPUs (AMD EPYC).", "PBEsol single points for the adatom's vibrations in the DFT code, 6 runs (97 atoms): 210 to 518 s each on 16 vCPUs (AMD EPYC, Intel Xeon).", "r²SCAN+rVV10 single point of a clean slab, with the search for lower states, in the DFT code (96 atoms): 2,159 s on 16 vCPUs (Intel Xeon).", "r²SCAN+rVV10 states of a free atom in the DFT code (1 atoms): 35 s on 8 vCPUs (AMD EPYC).", "r²SCAN+rVV10 points that settle a minimum, and its search for lower states, in the DFT code, 3 runs (97 atoms): 558 to 924 s each on 32 vCPUs (AMD EPYC).", "r²SCAN+rVV10 points that settle a saddle, and its search for lower states, in the DFT code, 5 runs (97 atoms): 705 to 1,857 s each on 32 vCPUs (AMD EPYC, Intel Xeon).", "RPBE relaxation of a bulk metal in the DFT code (1 atoms): 8 s on 8 vCPUs (AMD EPYC).", "RPBE relaxation of a clean slab, 2 runs (96 atoms): 246 to 540 s each on 16 vCPUs (AMD EPYC).", "RPBE single point of a clean slab, with the search for lower states, in the DFT code (96 atoms): 559 s on 16 vCPUs (AMD EPYC).", "RPBE states of a free atom in the DFT code (1 atoms): 13 s on 8 vCPUs (AMD EPYC).", "RPBE points that settle a minimum, and its search for lower states, in the DFT code, 3 runs (97 atoms): 720 to 1,733 s each on 16 vCPUs (AMD EPYC, Intel Xeon).", "RPBE points that settle a saddle, and its search for lower states, in the DFT code, 5 runs (97 atoms): 667 to 1,773 s each on 16 vCPUs (AMD EPYC, Intel Xeon)."]}